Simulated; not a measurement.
{"formula": "Zn2NI", "space_group": "Pnma", "property": "Seebeck coefficient against doping and temperature", "of": {"carriers": "electrons"}, "method": {"name": "Boltzmann equation at a constant relaxation time, on r²SCAN's bands with spin–orbit coupling", "program": "The DFT code and BoltzTraP2 26.3.1", "known_error": "In our only tests with gaps over 1 eV in r²SCAN, on three oxides and TiCoSb, whose gaps reach 2.2 eV, it fell short of all 14 measured coefficients, typically by a third."}, "notes": ["BoltzTraP2 interpolated the bands from 111 k-points that symmetry leaves distinct, and misses further points near the edges by about 1 meV.", "Each mass is that of one parabolic band with as many electrons and the same conductivity or Seebeck coefficient.", "The values without an axis are for grains of all orientations side by side.", "While one sign of carrier conducts, the coefficient depends on how the relaxation time changes with energy, and not on its length. The second set of values has scattering in proportion to the density of states, which in doped crystals missed measurements by more, nearly always falling short, and sometimes had the wrong sign.", "The highest power factor is sought among the dopings of 10¹⁷ to 10²¹ per cm³ that give the coefficient the carriers' own sign, and leave the Fermi level within 0.5 eV of the gap.", "Doping only moves the Fermi level in the static crystal's bands, which is crude at 10²¹ per cm³. Phonon drag and polarons are left out, and whether the crystal can be so doped or so heated isn't calculated.", "The remaining notes are on the crystal's structure and ground state.", "The gap in r²SCAN is typically 20 to 30% too narrow, by our tests.", "With spin–orbit coupling a gap in r²SCAN is usually too narrow, so it needn't be nearer the real one than the gap without."], "caution": "Some of these results are doubtful; see the notes after them.", "structure": {"cell": {"a": 6.378, "b": 6.252, "c": 7.952}, "sites": [["Zn", "4a", 0, 0, 0], ["Zn", "4c", 0.1564, 0.25, 0.2992], ["N", "4c", 0.4434, 0.25, 0.3734], ["I", "4c", 0.4174, 0.25, 0.8827]], "relaxed_in": "r²SCAN", "starting_structure": "a calculated one from the Materials Project"}, "values": {"net_doping_per_cm3": [1e+18, 1e+19, 1e+20, 1e+21], "seebeck_coefficient_microvolt_per_K": {"300 K": [-289, -117, -31, null], "600 K": [-379, -191, -61, null], "900 K": [-433, -241, -89, null]}, "seebeck_coefficient_with_scattering_by_density_of_states_microvolt_per_K": {"300 K": [-240, -82, -14, null], "600 K": [-327, -145, -30, null], "900 K": [-379, -189, -47, null]}, "seebeck_coefficient_by_axis_microvolt_per_K": {"a": {"300 K": [-288, -117, -30, null], "600 K": [-378, -190, -60, null], "900 K": [-432, -240, -88, null]}, "b": {"300 K": [-289, -118, -31, null], "600 K": [-380, -192, -62, null], "900 K": [-435, -242, -91, null]}, "c": {"300 K": [-289, -117, -31, null], "600 K": [-379, -191, -60, null], "900 K": [-433, -241, -88, null]}}, "conductivity_over_relaxation_time_1e18_per_ohm_m_s": {"300 K": [0.14, 1.3, 11, null], "600 K": [0.13, 1.3, 11, null], "900 K": [0.12, 1.2, 11, null]}, "conductivity_over_relaxation_time_by_axis_1e18_per_ohm_m_s": {"a": {"300 K": [0.13, 1.3, 10, null], "600 K": [0.12, 1.2, 10, null], "900 K": [0.12, 1.1, 10, null]}, "b": {"300 K": [0.14, 1.3, 11, null], "600 K": [0.13, 1.3, 11, null], "900 K": [0.13, 1.2, 11, null]}, "c": {"300 K": [0.14, 1.3, 11, null], "600 K": [0.13, 1.3, 11, null], "900 K": [0.13, 1.2, 11, null]}}, "fermi_level_above_the_conduction_band_bottom_eV": {"300 K": [-0.02, 0.08, 0.35, null], "600 K": [-0.1, 0.05, 0.34, null], "900 K": [-0.2, 0.0, 0.32, null]}, "conductivity_mass_in_electron_masses": {"300 K": [0.21, 0.21, 0.26, null], "600 K": [0.22, 0.22, 0.26, null], "900 K": [0.23, 0.23, 0.27, null]}, "seebeck_mass_in_electron_masses": {"300 K": [0.2, 0.2, 0.22, null], "600 K": [0.2, 0.21, 0.22, null], "900 K": [0.21, 0.21, 0.22, null]}, "highest_power_factor_over_relaxation_time_1e10_W_per_m_K2_s": {"300 K": 1.8, "600 K": 5.0, "900 K": 9.0}, "doping_at_that_power_factor_per_cm3": {"300 K": 8e+18, "600 K": 2e+19, "900 K": 4e+19}, "seebeck_coefficient_at_that_power_factor_microvolt_per_K": {"300 K": -134, "600 K": -135, "900 K": -135}, "gap_of_these_bands_eV": 2.17}, "ground_state": {"method": "r²SCAN", "program": "dft", "energy_above_hull_meV_per_atom": 0, "magnetic_order": "none"}, "notes_on_the_results": {"notes": ["The bands have a gap of 2.17 eV, against a gap of 2.31 eV without spin–orbit coupling.", "Within 0.3 eV of their bottom, the conduction bands have minima at Γ (one valley).", "A null Seebeck coefficient at one doping is where the Fermi level would lie over 0.5 eV beyond the gap, which wasn't calculated."]}, "run_times": {"this_property": ["r²SCAN+SOC single point with band energies, 3 runs (16 atoms, 36 k-points): from 20 s (bands at 27 k-points) to 46 s (bands at 82 k-points) on 16 vCPUs (AMD EPYC), summing to 87 s.", "BoltzTraP2, band interpolation and Boltzmann transport (16 atoms, 10 bands, 111 irreducible k-points): 3 s on 4 vCPUs (Intel Xeon).", "BoltzTraP2, band interpolation and search for valleys (16 atoms, 10 bands, 111 irreducible k-points): 2 s on 4 vCPUs (Intel Xeon).", "Together these used 24 vCPU-minutes."]}}